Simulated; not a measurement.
{"formula": "La3GaGe", "space_group": "Pmmn", "property": "Bader charges", "method": {"name": "r²SCAN, with Bader's analysis of the density", "program": "our DFT code", "known_error": "In our tests on over 100 crystals, our DFT code's and VASP's mean charges of an element differed by 0.01 e in the median, and by about 0.3 e at most, in perchlorates, where our DFT code's match a calculation with all the electrons."}, "notes": ["Sites are numbered by element in the order of the structure's list, and are given only where an element's atoms differ by 0.05 e or more.", "A Bader charge is not an oxidation state: in a salt it's usually smaller, and in an alloy it also counts how the atoms share the space.", "Our own script averages the atoms' charges, and gives any maximum of the density on a bond between two like atoms of a non-metal or metalloid to those atoms.", "Electrons between the atoms, as in an electride, count as an atom's unless the density has a maximum there."], "values": {"mean_charges_e": {"La": 1.04, "Ga": -1.43, "Ge": -1.69}, "charges_of_unlike_sites_e": {"La1": 0.85, "La2": 1.14}, "mean_basin_volumes_Å3": {"La": 27.9, "Ga": 31.0, "Ge": 32.1}}, "structure": {"origin_choice": 2, "cell": {"a": 4.697, "b": 9.123, "c": 6.844}, "sites": [["La", "2a", 0.25, 0.25, 0.2411], ["La", "4e", 0.25, 0.0488, 0.743], ["Ga", "2b", 0.25, 0.75, 0.0649], ["Ge", "2b", 0.25, 0.75, 0.4511]], "relaxed_in": "r²SCAN", "starting_structure": "a calculated one from the Alexandria database"}, "ground_state": {"method": "r²SCAN", "program": "our DFT code", "energy_above_hull_meV_per_atom": 77, "magnetic_order": "none"}, "run_times": {"this_property": ["Our DFT code, r²SCAN single point with Bader charges (10 atoms, 320 k-points): 55 s on 4 vCPUs (AMD EPYC)."]}}